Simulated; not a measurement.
{"formula": "Y5SbS4", "space_group": "Immm", "property": "relaxed structure and formation energy", "method": {"name": "r²SCAN", "program": "dft", "known_error": "On compounds other than oxides and halides in our tests, it missed measured formation enthalpies by 0.06 eV per atom and volumes by 1.6% on average. Its competing phases and elements may have used any of our builds. Put on one zero, their energies agreed within 0.13 meV per atom in nine of ten, but about one magnetic run in fifty ended in another state."}, "notes": ["A learned potential took the relaxation's first steps, and DFT finished it. No distortion of lower symmetry was looked for, except any that an order of spins or orbitals brings, so the crystal may be unstable against one.", "The values with spin–orbit coupling rest on a further run, with no atom moved. All the others leave it out.", "The hull is built from a list of measured and predicted phases of these elements, in the same method. Most of those were relaxed by a learned potential and then loosely by DFT, which in a few left the potential's cell as it was.", "In our tests the cohesive energies of 22 transition metals missed by 0.4 eV per atom on average, and a compound carries its elements' errors in proportion.", "The states at the Fermi level are averaged over about 0.1 eV.", "A label such as Y1 counts that element's sites, in the structure's order.", "The formation energy is relative to hcp Y (ferromagnetic in r²SCAN, unlike the real metal; the moments lower that metal by about 40 meV per Y atom), rhombohedral Sb and orthorhombic S₈.", "Our list of phases has no other structure of this formula, so none was compared."], "values": {"formation_energy_eV_per_atom": -2.036, "energy_above_hull_meV_per_atom": 55, "cohesive_energy_eV_per_atom": 5.53, "band_gap_eV": 0.0, "states_at_fermi_level_per_eV_per_atom": 0.43, "unenhanced_sommerfeld_coefficient_mJ_per_K2_per_mol_of_atoms": 1.02, "density_g_per_cm3": 5.04, "volume_Å3_per_atom": 22.9, "magnetic_order": "none", "formation_energy_with_spin_orbit_eV_per_atom": -2.036, "band_gap_with_spin_orbit_eV": 0.0, "states_at_fermi_level_with_spin_orbit_per_eV_per_atom": 0.43, "dimensions_of_bonding": 3, "is_polar": false, "nearest_neighbours_Å": {"Y–S": 2.75, "Y–Sb": 2.86}, "neighbours": {"Y1": "4 S at 2.85 Å and 2 Sb at 2.86 Å", "Y2": "6 S (2 at 2.77, 2 at 2.80 and 2 at 2.86 Å) [YS₆ octahedron]", "Y3": "4 S (2 at 2.75 and 2 at 2.86 Å) and 2 Sb at 2.98 Å [YS₄, with angles of 92, 93 and 173°]", "Sb": "6 Y (2 at 2.86 and 4 at 2.98 Å) [octahedron, angles 84 to 96°]", "S1": "6 Y (2 at 2.80, 2 at 2.85 and 2 at 2.86 Å)", "S2": "6 Y (2 at 2.75, 2 at 2.77 and 2 at 2.86 Å)"}, "shortest_distances_of_other_pairs_Å": {"Y–Y": 3.8}, "lowest_mixture_of_other_formulas": [{"formula": "YS", "space_group": "Fm-3m", "share_of_atoms": 0.8, "formation_energy_eV_per_atom": -2.264, "structure_is_from": "the Materials Project"}, {"formula": "YSb", "space_group": "Fm-3m", "share_of_atoms": 0.2, "formation_energy_eV_per_atom": -1.399, "structure_is_from": "the Materials Project"}], "energy_above_that_mixture_meV_per_atom": 55}, "structure": {"cell": {"a": 4.007, "b": 5.713, "c": 20.005}, "sites": [["Y", "2a", 0, 0, 0], ["Y", "4i", 0, 0, 0.1994], ["Y", "4i", 0, 0, 0.3895], ["Sb", "2d", 0.5, 0, 0.5], ["S", "4j", 0.5, 0, 0.1016], ["S", "4j", 0.5, 0, 0.2952]], "relaxed_in": "r²SCAN", "before_relaxation": {"source": "a calculated one from the Alexandria database", "space_group": "Immm", "cell": {"a": 4.016, "b": 5.714, "c": 20.1}, "sites": [["Y", "2a", 0, 0, 0], ["Y", "4i", 0, 0, 0.1992], ["Y", "4i", 0, 0, 0.3892], ["Sb", "2d", 0.5, 0, 0.5], ["S", "4j", 0.5, 0, 0.1017], ["S", "4j", 0.5, 0, 0.295]]}}, "notes_on_the_results": {"notes": ["Through its 4 S, Y1 shares edges with 4 Y, and corners with 12 Y (Y–S–Y 93 to 179°). Through its 6 S, Y2 shares edges with 12 Y, and corners with 6 Y (Y–S–Y 176 to 180°). Through its 4 S, Y3 shares edges with 5 Y, and corners with 10 Y (Y–S–Y 93 to 180°). That count leaves out Sb.", "No lower state came from starting with parallel spins."]}, "run_times": {"relaxation_and_ground_state": ["The learned potential PET-MAD, first guess at the structure, which DFT may not use (10 atoms): 8 s on 4 vCPUs (Intel Xeon).", "r²SCAN single point, 5 runs (10 atoms): from 12 s (200 k-points, light settings) to 24 s (392 k-points) on 4 vCPUs (AMD EPYC), summing to 91 s.", "r²SCAN relaxation (10 atoms, 160 k-points, 5 steps): 10 s on 16 vCPUs (AMD EPYC).", "r²SCAN single point with band energies (10 atoms, 240 k-points, bands at 176 k-points): 6 s on 16 vCPUs (AMD EPYC).", "r²SCAN single point with density of states (10 atoms, 100 k-points, 800-point k-mesh for the density of states): 12 s on 16 vCPUs (AMD EPYC).", "r²SCAN+SOC single point with density of states (10 atoms, 100 k-points, 800-point k-mesh for the density of states): 33 s on 16 vCPUs (AMD EPYC).", "Together these used 23 vCPU-minutes."]}}